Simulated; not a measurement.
{"formula": "Fe3Rh2Pd", "space_group": "P4/mmm", "property": "optical response and colour of a metal", "method": {"name": "r²SCAN", "program": "dft", "known_error": "In our tests on 21 metals, its reflectance near 633 nm missed the measured one by 4 percentage points in the median, but by 19 to 28 in copper, TiN and AuAl₂, and in an earlier test by 38 in VN."}, "notes": ["The spectrum is that of independent particles, without local fields or spin–orbit coupling. The free electrons' damping isn't calculated, but taken as 0.1 eV. The transitions between bands are smeared by 0.1 eV, and their lifetimes, which would smooth peaks and dips, are left out.", "A reflectance is a flat surface's at normal incidence, and the colour is that of its mirror reflection in daylight. They and ε are means over polarisations. The film is free-standing and has that mean ε, and the sunlight is AM1.5G. The sphere is far smaller than the wavelength, and a value for a range is a mean over photon energy. The dip is the lowest clear local minimum from 390 to 750 nm, and its place is only rough.", "These are the figures of the magnetic order that is given, and can change much with that order. The plasma energy and colour can be far off if the moments are false.", "The lowest plasmon is taken as the first energy at which ε₁ rises through zero with an ε₂ under 2, or under 5 if that zero is sharp.", "The remaining notes are on the crystal's structure and ground state.", "r²SCAN puts the magnetic metals Cr, Fe and Co too low in energy beside many of their compounds, so one that has been made can seem unstable, most of all where that element is among its competing phases.", "r²SCAN can give a metal moments that are too large, or that the real one lacks, and can choose the wrong order."], "caution": "The crystal's structure or ground state is in some doubt; see the notes after the results.", "structure": {"cell": {"a": 2.877, "c": 9.876}, "sites": [["Fe", "1a", 0, 0, 0], ["Fe", "2g", 0, 0, 0.3237], ["Rh", "2h", 0.5, 0.5, 0.1605], ["Pd", "1d", 0.5, 0.5, 0.5]], "relaxed_in": "r²SCAN", "starting_structure": "a calculated one from the Alexandria database"}, "values": {"unscreened_plasma_energy_of_free_electrons_eV": 5.64, "polarisation_of_plasmon_and_onset": "none, as they are those of the mean ε", "lowest_plasmon_eV": null, "interband_onset_eV": null, "reflectance_percent": {"450 nm": 57, "550 nm": 55, "633 nm": 56, "650 nm": 56}, "permittivity_at_633_nm": {"ε1": 1.5, "ε2": 24}, "dip_in_reflectance": {"wavelength_nm": 540, "reflectance_percent": 55}, "interband_ε2": {"0.5 eV": 43, "0.75 eV": 31, "1 eV": 24, "1.25 eV": 23, "1.5 eV": 24, "2 eV": 24, "3 eV": 20, "5 eV": 6.3}, "colour_CIELAB": {"L*": 79, "a*": 1, "b*": -2, "C*": 2}, "sunlight_absorbed_by_an_opaque_piece_percent": 39, "daylight_through_a_10_nm_film_percent": 19, "width_of_hyperbolic_range_eV": 0.0, "absorption_of_a_small_sphere_in_water_um2_per_um3": {"400 to 700 nm": 11, "700 to 1350 nm": 5.4}, "mean_interband_ε2_from_800_to_2500_nm": 28}, "ground_state": {"method": "r²SCAN", "program": "dft", "energy_above_hull_meV_per_atom": 54, "magnetic_order": "ferromagnetic", "kind_of_order_is_decided_in_this_method": false}, "notes_on_the_results": {"notes": ["The mean ε₁ first rises through zero at 1.40 eV, but with an ε₂ of 25 that is too damped to count as a plasmon. The mean ε has no plasmon up to 24 eV.", "The mean ε₂ of the transitions between bands is already over 1 at 0.3 eV, the lowest energy that is looked at, so no onset is given.", "At 633 nm, by axis, ε is −0.37 + 24i across c and 5.4 + 25i along c. Depending on the polarisation, it reflects 57% across c and 54% along c, a contrast of 3 points.", "The absorption of a small sphere of it in water has no strong, clear peak between 0.5 and 5 eV, but rises to 81 μm² per μm³ by 5 eV. The sphere's plasmon needs ε₁ near −3.5 and a small ε₂.", "From 1.21 eV to 1.43 eV, ε₁ is negative for one polarisation and positive for another, and that is the widest of several such stretches. But to count as hyperbolic it has to be larger in size than ε₂ in both, and no such range is 0.05 eV wide. Within that stretch it comes nearest at 1.41 eV, where ε is 0.66 + 29i across c and −1.0 + 17i along c.", "The remaining notes are on the crystal's structure and ground state.", "The magnetic order is undecided, since the lowest states are too close to rank with confidence.", "The ground state leaves out spin–orbit coupling, which is strong on Rh, and can change or remove the moments, and with them the order and any gap."]}, "run_times": {"this_property": ["r²SCAN single point with independent-particle optics (6 atoms, 1,152 k-points, 115 bands, k·p interpolation between the k-points, spin-polarised): 3.2 min on 4 vCPUs (AMD EPYC)."]}}